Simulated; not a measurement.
{"formula": "Sc4GeAs2S", "space_group": "P2/m", "property": "optical response and colour of a metal", "method": {"name": "r²SCAN", "program": "dft", "known_error": "In our tests on 21 metals, its reflectance near 633 nm missed the measured one by 4 percentage points in the median, but by 19 to 28 in copper, TiN and AuAl₂, and in an earlier test by 38 in VN."}, "notes": ["The spectrum is that of independent particles, without local fields or spin–orbit coupling. The free electrons' damping isn't calculated, but taken as 0.1 eV. The transitions between bands are smeared by 0.1 eV, and their lifetimes, which would smooth peaks and dips, are left out.", "A reflectance is a flat surface's at normal incidence, and the colour is that of its mirror reflection in daylight. They and ε are means over polarisations. The film is free-standing and has that mean ε, and the sunlight is AM1.5G. The sphere is far smaller than the wavelength, and a value for a range is a mean over photon energy.", "The lowest plasmon is taken as the first energy at which ε₁ rises through zero with an ε₂ under 2, or under 5 if that zero is sharp. The strongest peak of energy loss can lie far higher. Over 8 eV ε₁ often grazes zero, so the plasmon can be many eV wide, and another zero could have counted. Its energy hasn't been tested against measurement."], "values": {"unscreened_plasma_energy_of_free_electrons_eV": 2.36, "least_unscreened_plasma_energy_over_polarisations_eV": 2.12, "polarisation_of_plasmon_and_onset": "in the direction in which the crystal conducts best", "lowest_plasmon_eV": 17.54, "interband_onset_eV": null, "reflectance_percent": {"450 nm": 40, "550 nm": 41, "633 nm": 41, "650 nm": 40}, "permittivity_at_633_nm": {"ε1": 7.5, "ε2": 13}, "interband_ε2": {"0.5 eV": 27, "0.75 eV": 19, "1 eV": 15, "1.25 eV": 14, "1.5 eV": 13, "2 eV": 13, "3 eV": 11, "5 eV": 7.7}, "colour_CIELAB": {"L*": 70, "a*": 0, "b*": 1, "C*": 1}, "sunlight_absorbed_by_an_opaque_piece_percent": 57, "daylight_through_a_10_nm_film_percent": 34, "width_of_hyperbolic_range_eV": 0.0, "absorption_of_a_small_sphere_in_water_um2_per_um3": {"400 to 700 nm": 14, "700 to 1350 nm": 6.5}, "mean_interband_ε2_from_800_to_2500_nm": 17}, "structure": {"cell": {"a": 6.638, "b": 3.829, "c": 6.667, "beta": 109.28}, "sites": [["Sc", "2m", 0.2493, 0, 0.7529], ["Sc", "2n", 0.2485, 0.5, 0.2509], ["Ge", "1a", 0, 0, 0], ["As", "1e", 0.5, 0.5, 0], ["As", "1g", 0.5, 0, 0.5], ["S", "1f", 0, 0.5, 0.5]], "relaxed_in": "r²SCAN", "starting_structure": "a calculated one from the Alexandria database"}, "ground_state": {"method": "r²SCAN", "program": "dft", "energy_above_hull_meV_per_atom": 20, "magnetic_order": "none"}, "notes_on_the_results": {"notes": ["The free electrons' plasma energy is 2.36 eV (2.6 at 33° from a, 2.3 along b and 2.1 at 52° from c). The plasmon is given for light polarised in the direction in which the crystal conducts best. That polarisation's ε₁ first rises through zero at 0.51 eV, but with an ε₂ of 15 that is too damped to count as a plasmon. The lowest zero that is sharp, or has little loss, is the plasmon at 17.54 eV.", "For light polarised in the direction in which the crystal conducts best, the ε₂ of the transitions between bands is already over 1 at 0.3 eV, the lowest energy that is looked at, so no onset is given. A clear window, in which it stays under 1 just above the plasmon, is looked for only where the plasmon lies under 5 eV.", "At 633 nm, depending on the polarisation, the reflectance runs from 40 to 42%, a contrast of 2 points.", "The absorption of a small sphere of it in water has no strong, clear peak between 0.5 and 5 eV, but rises to 59 μm² per μm³ by 5 eV. The sphere's plasmon needs ε₁ near −3.5 and a small ε₂.", "From 5.84 eV to 6.85 eV, ε₁ is negative for one polarisation and positive for another, and that is the widest of several such stretches. But to count as hyperbolic it has to be larger in size than ε₂ in both, and no such range is 0.05 eV wide. Within that stretch it comes nearest at 6.32 eV, where ε is −0.71 + 6.5i along b and 0.65 + 6.3i at 53° from a."]}, "run_times": {"this_property": ["r²SCAN single point with independent-particle optics (8 atoms, 384 k-points, 192-point k-mesh for the optics, 116 bands, k·p interpolation between the k-points): 1.7 min on 4 vCPUs (AMD EPYC)."]}}